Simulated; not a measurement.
{"formula": "Sr2Sb2Te", "space_group": "I4/mmm", "property": "orbital make-up of the electronic states", "method": {"name": "r²SCAN+rVV10, with Löwdin's projections of the states", "program": "our DFT code", "known_error": "In our tests on 61 crystals, our DFT code and VASP agreed within 0.05 eV on a centre and 1 point on a share nine times in ten, but another choice of orbitals often changes a share by 10 to 60% of itself, and typically moves a centre by 0.1 eV, or by 0.3 for an early metal's d and 0.7 for a metal's p."}, "notes": ["Our DFT code projects the states on free atoms' orbitals, made orthogonal by Löwdin's method, and our own script averages over energy, so counts and shares are approximate.", "A shell's centre is the mean energy of the middle 80% of its filled states, over all its element's atoms, and its marks are the means around their 10% and 90% points. Its count includes its share of the bonds, so a formally empty shell has one too.", "Energies are from the Fermi level, and states are counted down to −17 eV. A shell may have gaps between its marks, so its centre is a mean and needn't be a level. Weight in a distant band can pull a mark far out, and the centre too.", "Densities of states are of both spins, and are converged to about 5%, except beside narrow peaks and in dips. Those at the Fermi level are averaged over about 0.1 eV, so beside a steep edge they take in its tail.", "The rest of the states lies in shells that aren't named, such as most elements' outer s, or in no orbital, as between the atoms. Most metals' empty p shells aren't projected on, so their neighbours' counts and shares take in part of that weight.", "The empty d shell of Sr is projected on for the shares, and not for the counts.", "The d shell of Sr is wide enough to take in part of the neighbours' states, so its weight at the Fermi level can be too high.", "These states are calculated without spin–orbit coupling, which would split Sb 5p and Te 5p."], "values": {"filled_shells": {"Sb 5s": {"electrons_per_atom": 1.8, "centre_eV": -9.09, "lower_mark_eV": -11.3, "upper_mark_eV": -4.3}, "Sb 5p": {"electrons_per_atom": 3.8, "centre_eV": -2.54, "lower_mark_eV": null, "upper_mark_eV": -0.7}, "Te 5s": {"electrons_per_atom": 1.9, "centre_eV": -11.12, "lower_mark_eV": -11.3, "upper_mark_eV": -10.9}, "Te 5p": {"electrons_per_atom": 5.4, "centre_eV": -2.71, "lower_mark_eV": -3.8, "upper_mark_eV": -1.8}}, "states_at_the_fermi_level_per_eV_per_atom": 0.19, "mean_states_per_eV_per_atom_in_ranges_from_the_fermi_level": {"−1.5 to 0 eV": 0.33, "−0.3 to 0 eV": 0.2, "0 to 0.3 eV": 0.094, "0 to 1.5 eV": 0.2}, "shares_at_the_fermi_level_percent": {"Sb 5p": 61, "Sr 4d": 34, "Sb 5s": 3, "Te 5p": 1, "the rest": 2}, "states_at_the_fermi_level_per_eV_per_atom_of_its_element": {"Sr 4d": 0.16, "Sb 5s": 0.014, "Sb 5p": 0.28, "Te 5s": 0.0, "Te 5p": 0.005}}, "structure": {"cell": {"a": 4.311, "c": 17.824}, "sites": [["Sr", "4e", 0, 0, 0.3971], ["Sb", "4d", 0, 0.5, 0.25], ["Te", "2a", 0, 0, 0]], "relaxed_in": "r²SCAN+rVV10", "starting_structure": "a calculated one from the Alexandria database"}, "ground_state": {"method": "r²SCAN+rVV10", "program": "our DFT code", "energy_above_hull_meV_per_atom": 95, "magnetic_order": "none"}, "notes_on_the_results": {"notes": ["Part of Sb 5p lies far down, among the s bands, which pull its lower mark down to −6.4 eV, so that isn't given as a value.", "Within 1.5 eV of the Fermi level the density of states, per eV and atom and averaged over about 0.1 eV, is highest (0.61) at the lower end of that range. Within 1.5 eV of the Fermi level it is lowest (0.090) at +0.15 eV."]}, "run_times": {"this_property": ["Our DFT code, r²SCAN+rVV10 single point with density of states, 2 runs (5 atoms, 9×9×9 k-mesh, 16×16×16 k-mesh for the density of states): 13 to 19 s each on 16 vCPUs (AMD EPYC).", "Of these, the runs added for the analysis of the shells (methods run: r²SCAN+rVV10) used 3.5 vCPU-minutes.", "Of these, the runs added for the analysis of the Fermi level (methods run: r²SCAN+rVV10) used 5.1 vCPU-minutes.", "A calculation may also rest on runs that weren't added for it."]}}